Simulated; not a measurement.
{"formula": "Rb5Li6B11O22", "space_group": "C2", "property": "second-order optical susceptibility", "method": {"name": "r²SCAN perturbation theory to third order, for the electrons at low frequency with the ions held", "program": "The DFT code, with our own scripts for the figures over directions", "known_error": "In our tests on 17 crystals with gaps over 1.5 eV in r²SCAN, a main entry was typically 15% from the one measured with infrared light and at worst 3 times it, in NaNO₂, and small entries were far rougher."}, "notes": ["The response has local fields but no excitons, and keeps r²SCAN's own gap, which is about 5.0 eV on its k-mesh, though a mesh can miss the band edges.", "d is half of χ⁽²⁾, in Voigt's notation with x along a, y along b and z normal to both. Symmetry, and Kleinman's at low frequency, gives the entries that aren't listed, and all change sign in the inverted crystal.", "A powder's d is Kurtz and Perry's root mean square over orientations, which ignores phase matching. The largest d is a size, without its sign.", "Miller's ratio is the powder's d over the cube of the mean linear susceptibility.", "The remaining notes are on the crystal's structure and ground state.", "The gap in r²SCAN is typically 20 to 30% too narrow, by our tests."], "structure": {"cell": {"a": 11.636, "b": 7.111, "c": 13.756, "beta": 106.98}, "sites": [["Rb", "2a", 0, 0, 0], ["Rb", "4c", 0.1795, 0.145, 0.7873], ["Rb", "4c", 0.2019, 0.3383, 0.4112], ["Li", "4c", 0.0805, 0.5249, 0.5946], ["Li", "4c", 0.2084, 0.3115, 0.046], ["Li", "4c", 0.2254, 0.6758, 0.7678], ["B", "2b", 0, 0.1488, 0.5], ["B", "4c", 0.0053, 0.8547, 0.4093], ["B", "4c", 0.0127, 0.7161, 0.7654], ["B", "4c", 0.0485, 0.4173, 0.164], ["B", "4c", 0.1457, 0.5602, 0.9257], ["B", "4c", 0.1572, 0.9091, 0.3162], ["O", "2b", 0, 0.3376, 0.5], ["O", "2b", 0, 0.7477, 0.5], ["O", "4c", 0.0462, 0.0453, 0.5892], ["O", "4c", 0.0517, 0.5333, 0.2454], ["O", "4c", 0.0629, 0.4119, 0.9144], ["O", "4c", 0.0633, 0.75, 0.6813], ["O", "4c", 0.07, 0.8637, 0.2253], ["O", "4c", 0.1181, 0.7105, 0.8587], ["O", "4c", 0.1305, 0.8771, 0.4067], ["O", "4c", 0.1408, 0.3125, 0.1587], ["O", "4c", 0.2362, 0.4805, 0.6831], ["O", "4c", 0.2504, 0.0558, 0.0012]], "relaxed_in": "r²SCAN", "starting_structure": "a measured one from the Crystallography Open Database"}, "values": {"powder_d_pm_per_V": 0.13, "largest_d_with_pump_and_harmonic_polarised_alike_pm_per_V": 0.18, "light_polarised_for_that_d": "along b", "d_pm_per_V": {"d22": 0.18, "d16": -0.13, "d23": -0.1, "d14": -0.07}, "refractive_indices_for_light_polarised": {"along b": 1.526, "at θ = 56° from z and φ = 180° from x": 1.536, "at θ = 34° from z and φ = 0° from x": 1.559}, "miller_ratio_pm_per_V": 0.05}, "ground_state": {"method": "r²SCAN", "program": "dft", "energy_above_hull_meV_per_atom": 2, "magnetic_order": "none"}, "run_times": {"this_property": ["r²SCAN DFPT Raman tensors and χ⁽²⁾ with their ground state (44 atoms, 18 k-points, further k-points of its own for the field's response): 3.0 min on 16 vCPUs (Intel Xeon)."]}}